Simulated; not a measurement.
{"formula": "CsLaCdTe3", "space_group": "Cmcm", "property": "effective masses", "method": {"name": "r²SCAN+rVV10 without spin–orbit coupling or phonons, as the bare bands' conductivity masses, averaged over each edge's carriers at 300 K", "program": "The DFT code and BoltzTraP2 26.3.1", "known_error": "In our tests against HSE06 with spin–orbit coupling, r²SCAN's mean masses were 8% off for the electrons of 12 semiconductors and 13% off for the holes of nine, which were mostly too light."}, "notes": ["A carrier's mass is the harmonic mean over directions.", "The distance to the next band is the least at one k-point, among the states within 0.1 eV of the edge.", "Spin–orbit coupling on its heavy atoms can change the masses markedly.", "Coordinates of k are in the reciprocal axes of the conventional cell.", "The remaining notes are on the crystal's structure and ground state.", "The gap in r²SCAN+rVV10 is typically 20 to 30% too narrow, by our tests.", "With spin–orbit coupling a gap in r²SCAN+rVV10 is usually too narrow, so it needn't be nearer the real one than the gap without."], "values": {"electron_mass_mₑ": 0.71, "electron_masses_by_direction_mₑ": {"along a": 0.36, "along c": 1.1, "along b": 1.8}, "electron_density_of_states_mass_mₑ": 1.0, "effective_density_of_conduction_states_at_300_K_per_cm3": 2.5e+19, "conduction_bottom_at": "zone-boundary point k = (0, 1, 0)", "distance_to_the_next_conduction_band_eV": 0.15, "hole_mass_mₑ": 0.72, "hole_masses_by_direction_mₑ": {"along a": 0.3, "along b": 1.9, "along c": 3.1}, "hole_density_of_states_mass_mₑ": 1.1, "effective_density_of_valence_states_at_300_K_per_cm3": 2.8e+19, "valence_top_at": "Γ", "distance_to_the_next_valence_band_eV": 0.0}, "structure": {"cell": {"a": 4.661, "b": 16.607, "c": 12.196}, "sites": [["Cs", "4c", 0, 0.2535, 0.25], ["La", "4a", 0, 0, 0], ["Cd", "4c", 0, 0.5397, 0.25], ["Te", "4c", 0, 0.9351, 0.25], ["Te", "8f", 0, 0.3706, 0.5549]], "relaxed_in": "r²SCAN+rVV10", "starting_structure": "a measured one from the Crystallography Open Database"}, "ground_state": {"method": "r²SCAN+rVV10", "program": "dft", "energy_above_hull_meV_per_atom": 0, "magnetic_order": "none"}, "run_times": {"this_property": ["r²SCAN+rVV10 single point with band energies, 6 runs (12 atoms, 24 k-points): from 13 s (bands at 28 k-points) to 44 s (bands at 320 k-points) on 16 vCPUs (AMD EPYC), summing to 2.5 min.", "BoltzTraP2, band interpolation and Boltzmann transport (12 atoms, 9 bands, 431 irreducible k-points): 11 s on 4 vCPUs (AMD EPYC).", "Together these used 40 vCPU-minutes."]}}